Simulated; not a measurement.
{"series": "Ions by the loss of X from CaX, in the gas", "what_changes": "the ligand X", "about": "These values are gathered from the members' own records, and the series may have further members that aren't given here. A pair of members is compared in the methods that have both. The methods disagree on it if two put it in opposite orders, each by more than any stated margin, and it's otherwise too close to tell if one is within that margin. Signs are counted likewise. A percentage is null where the mean size is within the margin. Agreement between methods doesn't show that they're right.", "quantities": [{"quantity": "the threshold at 0 K of dissociative attachment, with the electron on what is lost, in eV", "methods_and_checks": ["A threshold is the least energy that an electron has to bring for the parts at rest, with no barrier or resonance calculated, and a negative one means that the step gives out energy. Single points in PySCF, in a triple-zeta basis with diffuse functions (quadruple zeta for CCSD(T)), on ωB97X-D3(BJ) structures, with a shared spin–orbit shift and, unless the value is vertical, zero-point energy. A member may never have been made. Each ion has the lowest form that any start reached. Other isomers weren't searched for, and may lie lower. Thresholds of attachment aren't checked against measurements."], "members": [{"member": "e⁻ + Ca(allyl) → Ca + allyl⁻ (X = allyl, allyl)", "ωB97M-V": 0.93, "PBE0-D3(BJ)": 1.23, "r²SCAN-D4": 1.48, "B2GP-PLYP-D3(BJ)": 1.0, "CCSD(T)": 1.06}, {"member": "e⁻ + CaH → Ca + H⁻ (X = H)", "ωB97M-V": 0.91, "PBE0-D3(BJ)": 1.2, "r²SCAN-D4": 1.38, "B2GP-PLYP-D3(BJ)": 1.05, "CCSD(T)": 0.92}, {"member": "e⁻ + CaMe → Ca + CH3⁻ (X = Me)", "ωB97M-V": 1.34, "PBE0-D3(BJ)": 1.66, "r²SCAN-D4": 1.82, "B2GP-PLYP-D3(BJ)": 1.41, "CCSD(T)": 1.34}, {"member": "e⁻ + CaF → Ca + F⁻ (X = F)", "ωB97M-V": 2.02, "PBE0-D3(BJ)": 2.3, "r²SCAN-D4": 2.61, "B2GP-PLYP-D3(BJ)": 2.05, "CCSD(T)": 2.1}, {"member": "e⁻ + CaCl → Ca + Cl⁻ (X = Cl)", "ωB97M-V": 0.48, "PBE0-D3(BJ)": 0.77, "r²SCAN-D4": 1.01, "B2GP-PLYP-D3(BJ)": 0.61, "CCSD(T)": 0.57}, {"member": "e⁻ + CaBr → Ca + Br⁻ (X = Br)", "ωB97M-V": 0.13, "PBE0-D3(BJ)": 0.43, "r²SCAN-D4": 0.66, "B2GP-PLYP-D3(BJ)": 0.32, "CCSD(T)": 0.21}, {"member": "e⁻ + CaI → Ca + I⁻ (X = I)", "ωB97M-V": -0.33, "PBE0-D3(BJ)": -0.02, "r²SCAN-D4": 0.18, "B2GP-PLYP-D3(BJ)": -0.06, "CCSD(T)": -0.27}, {"member": "e⁻ + Ca(OH) → Ca + OH⁻ (X = OH, hydroxo)", "ωB97M-V": 2.21, "PBE0-D3(BJ)": 2.51, "r²SCAN-D4": 2.77, "B2GP-PLYP-D3(BJ)": 2.25, "CCSD(T)": 2.28}, {"member": "e⁻ + Ca(O2CH) → Ca + O2CH⁻ (X = O2CH, formato)", "ωB97M-V": 1.11, "PBE0-D3(BJ)": 1.33, "r²SCAN-D4": 1.61, "B2GP-PLYP-D3(BJ)": 1.19, "CCSD(T)": 1.27}], "agreement": {"margin": 0.05, "all methods": {"on_each_member's_sign": {"agree": 8, "disagree": 1}, "on_each_pair's_order": {"agree": 35, "disagree": 0, "too_close_to_tell": 1}}, "PBE0-D3(BJ) against ωB97M-V": {"on_each_member's_sign": {"agree": 8, "disagree": 0, "too_close_to_tell": 1}, "on_each_pair's_order": {"agree": 35, "disagree": 0, "too_close_to_tell": 1}, "mean_difference": 0.29, "mean_absolute_difference_as_percent_of_the_mean_size": 27.6, "mean_absolute_difference_in_changes_between_members_as_percent_of_their_mean_size": 2.9}, "r²SCAN-D4 against ωB97M-V": {"on_each_member's_sign": {"agree": 8, "disagree": 1}, "on_each_pair's_order": {"agree": 35, "disagree": 0, "too_close_to_tell": 1}, "mean_difference": 0.524, "mean_absolute_difference_as_percent_of_the_mean_size": 49.9, "mean_absolute_difference_in_changes_between_members_as_percent_of_their_mean_size": 4.7}, "B2GP-PLYP-D3(BJ) against ωB97M-V": {"on_each_member's_sign": {"agree": 9, "disagree": 0}, "on_each_pair's_order": {"agree": 35, "disagree": 0, "too_close_to_tell": 1}, "mean_difference": 0.113, "mean_absolute_difference_as_percent_of_the_mean_size": 10.8, "mean_absolute_difference_in_changes_between_members_as_percent_of_their_mean_size": 9.1}, "CCSD(T) against ωB97M-V": {"on_each_member's_sign": {"agree": 9, "disagree": 0}, "on_each_pair's_order": {"agree": 35, "disagree": 0, "too_close_to_tell": 1}, "mean_difference": 0.0756, "mean_absolute_difference_as_percent_of_the_mean_size": 7.2, "mean_absolute_difference_in_changes_between_members_as_percent_of_their_mean_size": 6.0}}}, {"quantity": "the threshold at 0 K of dissociative ionisation, in eV", "methods_and_checks": ["A threshold is the least energy that an electron has to bring for the parts at rest, with no barrier or resonance calculated, and a negative one means that the step gives out energy. Single points in PySCF, in a triple-zeta basis with diffuse functions (quadruple zeta for CCSD(T)), on ωB97X-D3(BJ) structures, with a shared spin–orbit shift and, unless the value is vertical, zero-point energy. A member may never have been made. Each ion has the lowest form that any start reached. Other isomers weren't searched for, and may lie lower. The check that follows covers only the members that are marked as within it. On 16 measured thresholds of dissociative ionisation (of halomethanes, three hydrides and three carbonyls), ωB97M-V is off by a mean of 0.25 eV (2.1%), which passes the limit of 3% that was set beforehand, as do its trends."], "members": [{"member": "e⁻ + Ca(allyl) → Ca⁺ + allyl + 2 e⁻ (X = allyl, allyl)", "ωB97M-V": 7.56, "PBE0-D3(BJ)": 7.65, "r²SCAN-D4": 7.64, "B2GP-PLYP-D3(BJ)": 7.49, "CCSD(T)": 7.65}, {"member": "e⁻ + CaH → Ca⁺ + H + 2 e⁻ (X = H)", "ωB97M-V": 7.82, "PBE0-D3(BJ)": 7.81, "r²SCAN-D4": 7.88, "B2GP-PLYP-D3(BJ)": 7.58, "CCSD(T)": 7.76}, {"member": "e⁻ + CaMe → Ca⁺ + CH3 + 2 e⁻ (X = Me)", "ωB97M-V": 7.54, "PBE0-D3(BJ)": 7.61, "r²SCAN-D4": 7.51, "B2GP-PLYP-D3(BJ)": 7.39, "CCSD(T)": 7.51}, {"member": "e⁻ + CaF → Ca⁺ + F + 2 e⁻ (X = F)", "ωB97M-V": 11.5, "PBE0-D3(BJ)": 11.53, "r²SCAN-D4": 11.72, "B2GP-PLYP-D3(BJ)": 11.42, "CCSD(T)": 11.56}, {"member": "e⁻ + CaCl → Ca⁺ + Cl + 2 e⁻ (X = Cl)", "ωB97M-V": 10.21, "PBE0-D3(BJ)": 10.31, "r²SCAN-D4": 10.41, "B2GP-PLYP-D3(BJ)": 10.14, "CCSD(T)": 10.2}, {"member": "e⁻ + CaBr → Ca⁺ + Br + 2 e⁻ (X = Br)", "ωB97M-V": 9.51, "PBE0-D3(BJ)": 9.71, "r²SCAN-D4": 9.81, "B2GP-PLYP-D3(BJ)": 9.57, "CCSD(T)": 9.58}, {"member": "e⁻ + CaI → Ca⁺ + I + 2 e⁻ (X = I)", "ωB97M-V": 8.74, "PBE0-D3(BJ)": 8.97, "r²SCAN-D4": 9.01, "B2GP-PLYP-D3(BJ)": 8.87, "CCSD(T)": 8.78}, {"member": "e⁻ + Ca(OH) → Ca⁺ + OH + 2 e⁻ (X = OH, hydroxo)", "ωB97M-V": 10.06, "PBE0-D3(BJ)": 10.1, "r²SCAN-D4": 10.2, "B2GP-PLYP-D3(BJ)": 10.01, "CCSD(T)": 10.17}, {"member": "e⁻ + Ca(O2CH) → Ca⁺ + O2CH + 2 e⁻ (X = O2CH, formato)", "ωB97M-V": 10.75, "PBE0-D3(BJ)": 10.68, "r²SCAN-D4": 10.64, "B2GP-PLYP-D3(BJ)": 10.82, "CCSD(T)": 10.96}], "agreement": {"margin": 0.05, "all methods": {"on_each_member's_sign": {"agree": 9, "disagree": 0}, "on_each_pair's_order": {"agree": 34, "disagree": 0, "too_close_to_tell": 2}}, "PBE0-D3(BJ) against ωB97M-V": {"on_each_member's_sign": {"agree": 9, "disagree": 0}, "on_each_pair's_order": {"agree": 35, "disagree": 0, "too_close_to_tell": 1}, "mean_difference": 0.0756, "mean_absolute_difference_as_percent_of_the_mean_size": 1.0, "mean_absolute_difference_in_changes_between_members_as_percent_of_their_mean_size": 6.4}, "r²SCAN-D4 against ωB97M-V": {"on_each_member's_sign": {"agree": 9, "disagree": 0}, "on_each_pair's_order": {"agree": 35, "disagree": 0, "too_close_to_tell": 1}, "mean_difference": 0.126, "mean_absolute_difference_as_percent_of_the_mean_size": 1.7, "mean_absolute_difference_in_changes_between_members_as_percent_of_their_mean_size": 9.5}, "B2GP-PLYP-D3(BJ) against ωB97M-V": {"on_each_member's_sign": {"agree": 9, "disagree": 0}, "on_each_pair's_order": {"agree": 35, "disagree": 0, "too_close_to_tell": 1}, "mean_difference": -0.0444, "mean_absolute_difference_as_percent_of_the_mean_size": 1.1, "mean_absolute_difference_in_changes_between_members_as_percent_of_their_mean_size": 7.7}, "CCSD(T) against ωB97M-V": {"on_each_member's_sign": {"agree": 9, "disagree": 0}, "on_each_pair's_order": {"agree": 34, "disagree": 0, "too_close_to_tell": 2}, "mean_difference": 0.0533, "mean_absolute_difference_as_percent_of_the_mean_size": 0.8, "mean_absolute_difference_in_changes_between_members_as_percent_of_their_mean_size": 5.5}}}]}